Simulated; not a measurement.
{"formula": "Tl4CrSe4", "space_group": "C2/m", "property": "relaxed structure and formation energy", "method": {"name": "r²SCAN+rVV10", "program": "our DFT code"}, "notes": ["A learned potential took the relaxation's first steps, and DFT finished it. No distortion of lower symmetry was looked for, except any that an order of spins or orbitals brings, so the crystal may be unstable against one.", "The values with spin–orbit coupling rest on a further run, with no atom moved and the spins started along c. All the others leave it out. In our tests on six compounds, our DFT code and VASP differed by 0.01 eV per atom on average in the coupling's effect on the formation energy.", "The hull is built from a list of measured and predicted phases of these elements, in the same method. Most of those were relaxed by a learned potential and then loosely by DFT, which in a few left the potential's cell as it was.", "In our tests the cohesive energies of 22 transition metals missed by 0.4 eV per atom on average, and a compound carries its elements' errors in proportion.", "Without spin–orbit coupling, which lowers free atoms of Tl, Pb, Bi and Po, the cohesive energy is too high.", "The states at the Fermi level are averaged over about 0.1 eV.", "A label such as Tl1 counts that element's sites, in the structure's order.", "The formation energy is relative to hcp Tl, antiferromagnetic bcc Cr and trigonal Se.", "Our list of phases has no other structure of this formula, so none was compared.", "r²SCAN+rVV10 can give a metal moments that are too large, or that the real one lacks, and can choose the wrong order."], "structure": {"cell": {"a": 14.045, "b": 3.982, "c": 9.608, "beta": 118.94}, "sites": [["Tl", "4i", 0.1903, 0, 0.7682], ["Tl", "4i", 0.4193, 0, 0.5863], ["Cr", "2a", 0, 0, 0], ["Se", "4i", 0.1591, 0, 0.2797], ["Se", "4i", 0.4077, 0, 0.0656]], "relaxed_in": "r²SCAN+rVV10", "before_relaxation": {"source": "a calculated one from the Alexandria database", "space_group": "C2/m", "cell": {"a": 14.204, "b": 4.034, "c": 9.965, "beta": 119.02}, "sites": [["Tl", "4i", 0.1956, 0, 0.7817], ["Tl", "4i", 0.414, 0, 0.5877], ["Cr", "2a", 0, 0, 0], ["Se", "4i", 0.1603, 0, 0.2689], ["Se", "4i", 0.4147, 0, 0.0688]]}}, "values": {"formation_energy_eV_per_atom": -0.499, "energy_above_hull_meV_per_atom": 47, "cohesive_energy_eV_per_atom": 3.16, "band_gap_eV": 0.0, "states_at_fermi_level_per_eV_per_atom": 0.3, "unenhanced_sommerfeld_coefficient_mJ_per_K2_per_mol_of_atoms": 0.71, "density_g_per_cm3": 8.37, "volume_Å3_per_atom": 26.12, "magnetic_order": "ferromagnetic", "kind_of_order_is_decided_in_this_method": true, "net_moment_μB_per_formula_unit": 2.53, "formation_energy_with_spin_orbit_eV_per_atom": -0.458, "band_gap_with_spin_orbit_eV": 0.0, "states_at_fermi_level_with_spin_orbit_per_eV_per_atom": 0.29, "dimensions_of_bonding": 3, "is_polar": false, "nearest_neighbours_Å": {"Cr–Se": 2.53, "Tl–Se": 2.86}, "neighbours": {"Tl1": "5 Se (1 at 3.01, 2 at 3.10 and 2 at 3.25 Å) and 2 Tl at 3.59 Å", "Tl2": "4 Se (2 at 2.86, 1 at 3.04 and 1 at 3.41 Å) and 3 Tl (1 at 3.40 and 2 at 3.59 Å) [TlSe₄, all to one side, with angles of 77, 84, 88 and 155°]", "Cr": "6 Se (2 at 2.53 and 4 at 2.61 Å) [CrSe₆ octahedron, angles 81 to 99°]", "Se1": "1 Cr at 2.53 Å and 5 Tl (2 at 2.86, 2 at 3.10 and 1 at 3.41 Å)", "Se2": "2 Cr at 2.61 Å (99° apart) and 4 Tl (1 at 3.01, 1 at 3.04 and 2 at 3.25 Å)"}, "shortest_distances_of_other_pairs_Å": {"Cr–Cr": 3.98}, "lowest_mixture_of_other_formulas": [{"formula": "Tl5Se3", "space_group": "P4/n", "share_of_atoms": 0.444, "formation_energy_eV_per_atom": -0.415, "structure_is_from": "the Materials Project"}, {"formula": "TlCrSe2", "space_group": "P-3m1", "share_of_atoms": 0.444, "formation_energy_eV_per_atom": -0.72, "structure_is_by_analogy": true}, {"formula": "TlSe", "space_group": "I4/mcm", "share_of_atoms": 0.111, "formation_energy_eV_per_atom": -0.371, "structure_is_from": "the Materials Project"}], "energy_above_that_mixture_meV_per_atom": 47}, "notes_on_the_results": {"notes": ["Through its 5 Se, Tl1 shares edges with 5 Tl and 3 Cr, and corners with 7 Tl (Tl–Se–Tl 67 to 162°) and 2 Cr. Through its 4 Se, Tl2 shares edges with 3 Tl and 2 Cr, and corners with 9 Tl (Tl–Se–Tl 67 to 162°) and 1 Cr. Through its 6 Se, Cr shares edges with 10 Tl and 2 Cr, and corners with 6 Tl."], "on_the_method": {"known_error": "On compounds with a large volume per atom in our tests, it missed measured formation enthalpies by 0.06 eV per atom and volumes by 1.7% on average. Its competing phases and elements may have used any of our builds. Put on one zero, their energies agreed within 0.13 meV per atom in nine of ten, but about one magnetic run in fifty ended in another state."}}, "run_times": {"relaxation_and_ground_state": ["The learned potential PET-OMat, first guess at the structure, which DFT may not use (9 atoms): 8 s on 4 vCPUs (AMD EPYC).", "Our DFT code, r²SCAN+rVV10 single point (9 atoms, 48 k-points, spin-polarised): 24 s on 4 vCPUs (Intel Xeon).", "Our DFT code, r²SCAN+rVV10 single point, 11 runs (light settings): from 7 s (9 atoms, 200 k-points, spin-polarised) to 43 s (18 atoms, 120 k-points, spin-polarised) on 16 vCPUs, summing to 3.1 min.", "Our DFT code, r²SCAN+rVV10 relaxation, 8 runs (spin-polarised): from 18 s (9 atoms, 200 k-points, 5 steps) to 3.0 min (36 atoms, 45 k-points, 8 steps) on 16 vCPUs, summing to 9.9 min.", "Our DFT code, r²SCAN+rVV10 single point with band energies (9 atoms, 432 k-points, bands at 270 k-points, spin-polarised): 54 s on 16 vCPUs (Intel Xeon).", "Our DFT code, r²SCAN+rVV10 single point with density of states (9 atoms, 108 k-points, 864-point k-mesh for the density of states, spin-polarised): 23 s on 16 vCPUs (Intel Xeon).", "Our DFT code, r²SCAN+rVV10+SOC single point with density of states (9 atoms, 108 k-points, 864-point k-mesh for the density of states): 69 s on 16 vCPUs (Intel Xeon).", "Together these used 4.2 vCPU-hours."]}}